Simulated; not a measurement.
{"formula": "SrU2S6", "space_group": "P-31m", "property": "band gap", "method": {"name": "HSE06, without phonons or spin–orbit coupling", "program": "dft", "known_error": "We have no test on such magnets, and in our tests on four magnetic dioxides of actinides HSE06 missed the measured gap by 0.3 eV on average."}, "notes": ["Whether the gap is direct is judged in the zone of the magnetic cell, which is twice as large as the crystal's primitive cell and folds its bands.", "Spin–orbit coupling, which is left out, splits a partly filled f shell, and may change this gap markedly.", "The remaining notes are on the crystal's structure and ground state.", "A partly filled 5f shell has several states in r²SCAN, and a calculation can end in one that is up to 0.1 eV per atom above the lowest, with another gap and another ranking of the magnetic orders.", "The ground state's moments on uranium are the spins alone, without the orbital moments that spin–orbit coupling brings. The real moments on uranium, and their order, may be quite different, or they may vanish.", "r²SCAN puts the filled 5f levels of uranium too high and the empty ones too low, so the real gap may be much wider than r²SCAN's.", "r²SCAN+rVV10 can choose the wrong magnetic order, or give one to a crystal that really has none."], "structure": {"cell": {"a": 6.888, "c": 6.111}, "sites": [["Sr", "1a", 0, 0, 0], ["U", "2d", "1/3", "2/3", 0.5], ["S", "6k", 0.3695, 0, 0.2645]], "relaxed_in": "r²SCAN+rVV10", "starting_structure": "a calculated one from the Alexandria database"}, "values": {"band_gap_eV": 2.44, "gap_type": "direct", "least_direct_gap_eV": 2.44, "band_gap_with_spin_orbit_eV": null}, "ground_state": {"method": "r²SCAN+rVV10", "program": "dft", "energy_above_hull_meV_per_atom": 72, "band_gap_eV": 1.18, "band_gap_with_spin_orbit_eV": 0.95, "magnetic_order": "antiferromagnetic"}, "notes_on_the_results": {"notes": ["HSE06 with spin–orbit coupling isn't set up here for magnets. The change that the coupling makes in r²SCAN+rVV10 would leave a gap of 2.21 eV, but what it does to this partly filled shell there needn't hold in HSE06."]}, "run_times": {"this_property": ["HSE06 single point with band energies (18 atoms, 18 k-points, bands at 4 k-points, spin-polarised): 3.6 min on 16 vCPUs (AMD EPYC).", "HSE06 single point with band energies (18 atoms, 18 k-points, bands at 4 k-points, spin-polarised): 3.0 min on 32 vCPUs (Intel Xeon).", "PBEsol+U single point, 2 runs (18 atoms, 12 k-points, spin-polarised): 15 to 51 s each on 4 vCPUs.", "PBEsol+U search for the lowest filling of the orbitals (18 atoms, 12 k-points, spin-polarised, light settings): 13 s on 4 vCPUs (AMD EPYC).", "Together these used 2.6 vCPU-hours."]}}